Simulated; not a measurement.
{"subject": "Diffusion of one Cu adatom on Ru(0001) under 1.5% of biaxial compression", "series": ["Adatoms on Ru(0001) under 1.5% of biaxial compression, in which the adatom changes", "Cu adatoms on Ru(0001), under strain, in which the biaxial strain changes"], "substrate": "The cell has Ru₆₄ and one adatom, in 10.62 × 10.62 Å at 60°, and is 21.9 Å high. It was cut from the hcp crystal (a = 2.697 Å in r²SCAN+rVV10, and r²SCAN+rVV10's c/a of 1.577), with close-packed rows along x, and its lowest 32 atoms are held. The clean slab was relaxed in each semilocal method, also from one random shake, which found nothing lower by over 0.02 eV. No other reconstruction was tried, whatever the real face does.", "method": {"r²SCAN+rVV10": "Plane-wave PAW in the DFT code, with a cutoff of 450 eV (the middle of a smooth one), 3 × 3 k-points centred on Γ, Gaussian smearing of 0.15 eV extrapolated to zero, and a dipole correction. Sites and saddles were run without spin, unless a test of each found a lower magnetic state. Each site and saddle is converged to 0.03 eV/Å on DFT's own forces, and each saddle's DFT curvature along its path is negative or nearly zero, unless a doubt says otherwise. Forces had an SCF tolerance of 1e-6 eV an atom, which is looser than the default. Each energy had the default, and the program's search for lower electronic states.", "PBEsol": "Converged in the same way at its own lattice constant (-0.2%), with a cutoff of 420 eV. Its points began at r²SCAN+rVV10's, and it had no search of its own for other sites or paths.", "RPBE": "Converged in the same way at its own lattice constant (+1.4%), with a cutoff of 420 eV. Its points began at r²SCAN+rVV10's, and it had no search of its own for other sites or paths.", "search": "The learned potential PET-MAD-S v1.6.0 and then PET-OMAD-S v1.0.0, corrected to this case's 12 r²SCAN+rVV10 points, proposed the structures. From 6 unlike places it found 2 sites and traced 2 paths between sites, and 4 exchanges with one surface atom, of which DFT followed the lowest if it came within about 0.6 eV of the hops. Every energy here is DFT's, but which sites a saddle joins, and the stability of each point in other directions, rest on that corrected potential. An exchange that DFT didn't follow can still end far below the adatom's lowest site.", "left_out": "The energies have no zero-point or thermal part, and no spin–orbit coupling. The cell is neutral, and the surface has no defects but those named."}, "known_errors": ["No measurement on a strained, capped, alloyed or partly covered metal was compared. Against 87 measured barriers on flat faces, mostly of metals, r²SCAN+rVV10's median error is 26% (0.08 eV), more often too high than too low, which misses our mark of 20%. Between cases that share an adatom or a substrate and differ by over 0.1 eV, it has the right order in 169 of 186 pairs, with a mean error of 47% of the mean difference. The measurements have errors too, and those of different laboratories sometimes differ severalfold. On the 67 that all three have, the median errors are 25% in r²SCAN+rVV10, 26% in PBEsol and 19% in RPBE.", "Against 26 measured adsorption energies of metal atoms, nearly all on metals, r²SCAN+rVV10's median error is 26% (0.53 eV; always guessing the measured median gives 15%), and it binds too strongly in 21. That misses our mark of 10%.", "A harder search from other starts, begun on another potential, was made for 24 random cases of this sort. It changed none of 31 barriers by over 0.03 eV, and 2 more had a value in only one of the searches. Rearranged structures are only met by chance, and it met one over 0.1 eV below the usual search's lowest in 1 of those cases. In one its lowest site was 1.6 eV (20%) higher.", "In 15 random cases on flat metals, two more layers with a finer k-mesh and more vacuum changed barriers by a mean of 0.01 eV (2% of their mean size) and at most 0.03 eV, and adsorption energies by a mean of 0.04 eV (1% or less of their mean size) and at most 0.14 eV. In 1 case the larger cell gave no barrier. In one more the two cells' lowest sites were unlike structures, 2.8 eV apart.", "In 11 random cases on flat metals, a wider cell changed barriers by a mean of 0.01 eV (3% of their mean size) and at most 0.07 eV, and adsorption energies by a mean of 0.04 eV (1% of their mean size) and at most 0.11 eV. In one more the two cells' lowest sites were unlike structures, 1.1 eV apart."], "meanings": "An adsorption energy is from the clean slab and the free atom, and is negative where the atom binds. A barrier for hopping is the highest saddle on the lowest route that was found from the adatom's lowest site to a copy of it, less that site's energy. A structure counts as rearranged, and not as a site, if an atom of the slab has left its place, or if the adatom lies over 2 Å below where it would touch the slab from above (by covalent radii).", "doubts": ["Some of these results are doubtful; see the notes after them."], "energies_eV": {"barrier for hopping, in the easiest direction": {"r²SCAN+rVV10": 0.114, "PBEsol": 0.116, "RPBE": 0.093}, "adsorption energy": {"r²SCAN+rVV10": -3.618, "PBEsol": -3.591, "RPBE": -2.767}}, "agreement_between_methods": ["The barrier for hopping spans 0.023 eV among these 3 methods, or 21% of their mean size.", "The adsorption energy spans 0.851 eV among these 3 methods, or 26% of their mean size.", "They agree on the sign of each energy that more than one of them gives."], "rates_per_second": {"about": "At 25, 100, 250 and 400 °C, for crossing one copy of that saddle from the site that its barrier counts from, by transition-state theory with no tunnelling or recrossing. Every method takes r²SCAN+rVV10's prefactors, which treat the adatom alone, on a held slab, as a quantum harmonic oscillator. The prefactors haven't been checked against measurements, and an error of 0.1 eV in a barrier changes a rate 49-fold at 25 °C and 5.6-fold at 400 °C.", "hopping, in the easiest direction": {"prefactor": "1.9e12, 1.9e12, 1.9e12, 1.9e12 (from vibrations of 2.5, 2.5 and 5.8 THz at the site, and 3.2 and 5.9 THz across the saddle)", "note": "The barrier is under 3 kT from 100 °C in RPBE, and from 250 °C in r²SCAN+rVV10 and PBEsol. The motion is then no longer by separate hops, and the rate is only a scale.", "r²SCAN+rVV10": "2.3e10, 5.5e10, 1.5e11, 2.7e11", "PBEsol": "2.1e10, 5.2e10, 1.5e11, 2.6e11", "RPBE": "5.1e10, 1.1e11, 2.4e11, 3.9e11", "fastest_over_slowest": "2.4, 2, 1.7, 1.5"}}, "routes_in_r²SCAN+rVV10": {"barrier for hopping, in the easiest direction": "Routes of this height span the whole plane. On the corrected potential one of them has 2 moves, of 1.5 and 1.5 Å, and advances by (2.7, 0.0) Å."}, "sites_and_saddles_in_r²SCAN+rVV10": {"lowest site": {"place": "an hcp hollow (above an atom of the second layer)", "nearest_neighbours_A": "3 Ru at 2.50", "height_over_the_clean_slab's_outermost_atom_A": 1.95, "most_displaced_atom_of_the_slab": "Ru, by 0.04 Å", "adatom's_Bader_charge_e": 0.09, "adatom's_Hirshfeld_moment_muB": 0.0, "change_in_the_work_function_eV": -0.41, "atoms_around_the_adatom_A": "Cu 0.00 0.00 0.00; Ru 0.00 1.57 -1.94; Ru -1.36 -0.78 -1.94; Ru 1.36 -0.79 -1.94; Ru 2.66 1.53 -1.95; Ru -2.66 1.53 -1.95; Ru 0.00 -3.07 -1.95; Ru 0.00 0.00 -4.03"}, "saddle of the hop": {"energy_over_the_lowest_site_eV": 0.114, "place": "a bridge", "nearest_neighbours_A": "2 Ru at 2.43", "height_over_the_clean_slab's_outermost_atom_A": 1.99, "most_displaced_atom_of_the_slab": "Ru, by 0.05 Å", "adatom's_Bader_charge_e": 0.09, "adatom's_Hirshfeld_moment_muB": 0.0, "change_in_the_work_function_eV": -0.43, "adatom's_rough_share_of_the_motion_along_the_path": 0.99, "atoms_around_the_adatom_A": "Cu 0.00 0.00 0.00; Ru 1.37 0.05 -2.01; Ru -1.37 0.05 -2.01; Ru 0.00 -2.24 -1.97; Ru 0.00 2.33 -1.97; Ru -2.66 -2.25 -1.99; Ru 2.66 -2.25 -1.99; Ru -2.66 2.35 -1.99; Ru 2.66 2.35 -1.99; Ru 0.00 0.82 -4.08"}, "other site 1": {"energy_over_the_lowest_site_eV": 0.035, "place": "an fcc hollow (above no atom of the second layer)", "nearest_neighbours_A": "3 Ru at 2.51", "height_over_the_clean_slab's_outermost_atom_A": 1.98, "most_displaced_atom_of_the_slab": "Ru, by 0.03 Å", "adatom's_Bader_charge_e": 0.09, "adatom's_Hirshfeld_moment_muB": 0.0, "change_in_the_work_function_eV": -0.42, "atoms_around_the_adatom_A": "Cu 0.00 0.00 0.00; Ru 1.35 0.78 -1.97; Ru 0.00 -1.56 -1.97; Ru -1.35 0.78 -1.97; Ru 0.00 3.06 -1.97; Ru -2.65 -1.53 -1.97; Ru 2.65 -1.53 -1.97"}}, "clean_surface": {"work_function_eV": {"r²SCAN+rVV10": 5.23, "PBEsol": 5.25, "RPBE": 4.91}, "top_layer's_d_band_centre_from_the_Fermi_level_eV": {"r²SCAN+rVV10": {"Ru": -1.63}}}, "free_atom": {"moment_muB": {"r²SCAN+rVV10": 1.0, "PBEsol": 1.0, "RPBE": 1.0}}, "notes_on_the_results": {"doubts": ["For the saddle of the hop and other site 1, the program warned in r²SCAN+rVV10 that it couldn't rule out a lower magnetic state."]}, "run_times": ["r²SCAN+rVV10 relaxation of a bulk metal in the DFT code (2 atoms): 12 s on 8 vCPUs (AMD EPYC).", "r²SCAN+rVV10 relaxation of a clean slab (64 atoms): 849 s on 16 vCPUs (AMD EPYC).", "search for sites and paths on the learned potential PET-MAD-S v1.6.0 (65 atoms): 191 s on 8 vCPUs (Intel Xeon).", "r²SCAN+rVV10 single points that steer the search in the DFT code, 2 runs (65 atoms): 55 to 279 s each on 16 vCPUs (AMD EPYC, Intel Xeon).", "search for sites and paths on the learned potential PET-OMAD-S v1.0.0, corrected to the DFT points so far, 2 runs (65 atoms): 142 s each on 8 vCPUs (AMD EPYC).", "r²SCAN+rVV10 points that settle a minimum, and its search for lower states, in the DFT code, 2 runs (65 atoms): 910 to 9,197 s each on 16 vCPUs (AMD EPYC, Intel Xeon).", "r²SCAN+rVV10 points that settle a saddle, and its search for lower states, in the DFT code (65 atoms): 1,095 s on 16 vCPUs (AMD EPYC).", "r²SCAN+rVV10 single point of a clean slab, with the search for lower states, in the DFT code (64 atoms): 1,135 s on 16 vCPUs (AMD EPYC).", "r²SCAN+rVV10 states of a free atom in the DFT code (1 atoms): 31 s on 8 vCPUs (AMD EPYC).", "r²SCAN+rVV10 single points for the adatom's vibrations in the DFT code, 2 runs (65 atoms): 398 to 696 s each on 16 vCPUs (AMD EPYC 9755, Intel Xeon).", "PBEsol relaxation of a bulk metal in the DFT code (2 atoms): 8 s on 8 vCPUs (AMD EPYC).", "PBEsol relaxation of a clean slab, 2 runs (64 atoms): 26 to 295 s each on 16 vCPUs (AMD EPYC).", "PBEsol single point of a clean slab, with the search for lower states, in the DFT code (64 atoms): 287 s on 16 vCPUs (AMD EPYC).", "PBEsol states of a free atom in the DFT code (1 atoms): 11 s on 8 vCPUs (AMD EPYC).", "PBEsol points that settle a minimum, and its search for lower states, in the DFT code, 2 runs (65 atoms): 266 to 347 s each on 16 vCPUs (AMD EPYC, Intel Xeon).", "PBEsol points that settle a saddle, and its search for lower states, in the DFT code (65 atoms): 436 s on 16 vCPUs (Intel Xeon).", "RPBE relaxation of a bulk metal in the DFT code (2 atoms): 8 s on 8 vCPUs (AMD EPYC).", "RPBE relaxation of a clean slab, 2 runs (64 atoms): 19 to 280 s each on 16 vCPUs (AMD EPYC).", "RPBE single point of a clean slab, with the search for lower states, in the DFT code (64 atoms): 216 s on 16 vCPUs (AMD EPYC).", "RPBE states of a free atom in the DFT code (1 atoms): 11 s on 8 vCPUs (AMD EPYC).", "RPBE points that settle a minimum, and its search for lower states, in the DFT code, 2 runs (65 atoms): 238 to 264 s each on 16 vCPUs (AMD EPYC, Intel Xeon).", "RPBE points that settle a saddle, and its search for lower states, in the DFT code (65 atoms): 918 s on 16 vCPUs (Intel Xeon)."]}